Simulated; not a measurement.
{"formula": "Na8P2S", "space_group": "C2/m", "property": "relaxed structure and formation energy", "method": {"name": "r²SCAN", "program": "dft", "known_error": "On compounds other than oxides and halides in our tests, it missed measured formation enthalpies by 0.06 eV per atom and volumes by 1.6% on average. Its competing phases and elements may have used any of our builds. Put on one zero, their energies agreed within 0.13 meV per atom in nine of ten, but about one magnetic run in fifty ended in another state."}, "notes": ["A learned potential took the relaxation's first steps, and DFT finished it. No distortion of lower symmetry was looked for, except any that an order of spins or orbitals brings, so the crystal may be unstable against one.", "The hull is built from a list of measured and predicted phases of these elements, in the same method. Most of those were relaxed by a learned potential and then loosely by DFT, which in a few left the potential's cell as it was.", "A label such as Na1 counts that element's sites, in the structure's order.", "The formation energy is relative to bcc Na, black P (measured enthalpies usually start from red P or else from white P, which lies higher) and orthorhombic S₈.", "Our list of phases has no other structure of this formula, so none was compared."], "structure": {"cell": {"a": 16.834, "b": 4.789, "c": 6.702, "beta": 112.78}, "sites": [["Na", "4i", 0.1005, 0, 0.4333], ["Na", "4i", 0.1659, 0, 0.9469], ["Na", "4i", 0.2849, 0, 0.6936], ["Na", "4i", 0.4834, 0, 0.2283], ["P", "4i", 0.333, 0, 0.3278], ["S", "2a", 0, 0, 0]], "relaxed_in": "r²SCAN", "before_relaxation": {"source": "a calculated one from the Alexandria database", "space_group": "C2/m", "cell": {"a": 17.011, "b": 4.811, "c": 6.764, "beta": 112.62}, "sites": [["Na", "4i", 0.0998, 0, 0.4336], ["Na", "4i", 0.1665, 0, 0.9482], ["Na", "4i", 0.2853, 0, 0.6912], ["Na", "4i", 0.4817, 0, 0.2258], ["P", "4i", 0.3326, 0, 0.3266], ["S", "2a", 0, 0, 0]]}}, "values": {"formation_energy_eV_per_atom": -0.655, "energy_above_hull_meV_per_atom": 33, "cohesive_energy_eV_per_atom": 2.32, "band_gap_eV": 0.94, "gap_is_direct": false, "least_direct_gap_eV": 0.99, "density_g_per_cm3": 1.85, "volume_Å3_per_atom": 22.64, "magnetic_order": "none", "dimensions_of_bonding": 3, "is_polar": false, "nearest_neighbours_Å": {"Na–S": 2.74, "Na–P": 2.86}, "neighbours": {"Na1": "1 S at 2.74 Å and 2 P at 2.86 Å [NaSP₂ trigonal plane]", "Na2": "1 S at 2.95 Å and 3 P (1 at 2.98 and 2 at 3.02 Å) [NaSP₃ tetrahedron, angles 105 to 121°]", "Na3": "3 P (1 at 2.86 and 2 at 3.08 Å) and 2 Na at 2.91 and 3.09 Å [NaP₃, with angles of 102 and 111°]", "Na4": "2 P at 2.86 and 3.36 Å, 2 S at 2.91 Å and 5 Na (2 at 3.07, 1 at 3.32 and 2 at 3.34 Å) [NaP₂S₂ tetrahedron, uneven bonds, angles 103 to 113°]", "P": "10 Na at 2.86 to 3.36 Å", "S": "8 Na (2 at 2.74, 4 at 2.91 and 2 at 2.95 Å) [SNa₈ cube]"}, "lowest_mixture_of_other_formulas": [{"formula": "Na3P", "space_group": "P6_3/mmc", "share_of_atoms": 0.727, "formation_energy_eV_per_atom": -0.469, "structure_is_from": "the Materials Project"}, {"formula": "Na2S", "space_group": "Fm-3m", "share_of_atoms": 0.273, "formation_energy_eV_per_atom": -1.274, "structure_is_from": "the Materials Project"}], "energy_above_that_mixture_meV_per_atom": 33}, "notes_on_the_results": {"notes": ["Through its 2 to 3 P and 0 to 2 S, each Na shares edges with 4 to 6 Na, and corners with 17 to 22 Na (Na–P/S–Na 65 to 180°).", "The relaxed crystal is itself among the listed phases, one from Alexandria.", "No moments survive from a start with parallel spins.", "The band gap is indirect, from the zone-boundary point k = (1, 0, 0) to Γ. The least direct gap lies at Γ. Here k is in the reciprocal axes of the conventional cell.", "At its size, the gap in r²SCAN is typically 20 to 40% too narrow, by our tests, and can be under half the real one."]}, "run_times": {"relaxation_and_ground_state": ["The learned potential PET-MAD, first guess at the structure, which DFT may not use (11 atoms): 13 s on 4 vCPUs (AMD EPYC).", "r²SCAN single point, 2 runs (11 atoms): 16 s (48 k-points, spin-polarised) and 22 s (200 k-points) on 4 vCPUs (Intel Xeon).", "r²SCAN relaxation (11 atoms, 72 k-points, 4 steps): 11 s on 16 vCPUs (Intel Xeon).", "r²SCAN single point with band energies (11 atoms, 96 k-points, bands at 157 k-points): 10 s on 16 vCPUs (Intel Xeon).", "r²SCAN single point with band energies (11 atoms, 96 k-points, bands at 10 k-points): 12 s on 4 vCPUs (Intel Xeon).", "Together these used 9.8 vCPU-minutes."]}}